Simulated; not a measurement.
{"formula": "Sr2(C2HO4)2(C2O4)·2H2O", "space_group": "P2_1/c", "property": "electric field gradients and quadrupole couplings", "method": {"name": "r²SCAN+rVV10", "program": "dft", "known_error": "In our tests on 74 crystals, 83 quadrupole couplings of various elements lay typically 10% from the measured ones, and within 25% four times in five, though small ones can be far off."}, "notes": ["The gradients are for atoms at rest. Vzz is the tensor's principal value of largest size. A coupling is the size of eQVzz/h, for the isotope's tabulated quadrupole moment Q (Stone, IAEA, INDC(NDS)-0833, 2021). A site's number counts its element's sites in the structure's order.", "Our tests had no ²H. Where water or a CH₃, NH₃ or NH₄ group turns, a measured coupling is an average, and can be far smaller.", "The remaining notes are on the crystal's structure and ground state.", "The gap in r²SCAN+rVV10 is typically 20 to 30% too narrow, by our tests."], "caution": "Some of these results are doubtful; see the notes after them.", "values": {"sites": {"Sr": {"Vzz_1e21_V_per_m2": -3.59, "asymmetry": 0.96, "isotope": "87Sr", "quadrupole_coupling_size_MHz": 26.5, "highest_NQR_line_MHz": 4.06}, "H1": {"Vzz_1e21_V_per_m2": 3.35, "asymmetry": 0.1, "isotope": "2H", "quadrupole_coupling_size_MHz": 0.232, "highest_NQR_line_MHz": 0.18}, "H2": {"Vzz_1e21_V_per_m2": 2.9, "asymmetry": 0.12, "isotope": "2H", "quadrupole_coupling_size_MHz": 0.2, "highest_NQR_line_MHz": 0.156}, "H3": {"Vzz_1e21_V_per_m2": 1.78, "asymmetry": 0.14, "isotope": "2H", "quadrupole_coupling_size_MHz": 0.123, "highest_NQR_line_MHz": 0.097}, "C1": {"Vzz_1e21_V_per_m2": 3.47, "asymmetry": 0.18}, "C2": {"Vzz_1e21_V_per_m2": 3.67, "asymmetry": 0.76}, "C3": {"Vzz_1e21_V_per_m2": 3.77, "asymmetry": 0.28}, "O1": {"Vzz_1e21_V_per_m2": -13.3, "asymmetry": 0.38, "Vzz_axis": "along a", "isotope": "17O", "quadrupole_coupling_size_MHz": 8.24, "highest_NQR_line_MHz": 2.41}, "O2": {"Vzz_1e21_V_per_m2": -11.4, "asymmetry": 0.75, "Vzz_axis": "at 86° to its shortest bond (to C)", "isotope": "17O", "quadrupole_coupling_size_MHz": 7.07, "highest_NQR_line_MHz": 1.95}, "O3": {"Vzz_1e21_V_per_m2": -12.2, "asymmetry": 0.52, "Vzz_axis": "at 89° to its shortest bond (to C)", "isotope": "17O", "quadrupole_coupling_size_MHz": 7.54, "highest_NQR_line_MHz": 2.16}, "O4": {"Vzz_1e21_V_per_m2": -11.7, "asymmetry": 0.91, "Vzz_axis": "at 90° to the line to its nearest atom, an H", "isotope": "17O", "quadrupole_coupling_size_MHz": 7.23, "highest_NQR_line_MHz": 1.94}, "O5": {"Vzz_1e21_V_per_m2": -12.6, "asymmetry": 0.54, "Vzz_axis": "at 90° to its shortest bond (to C)", "isotope": "17O", "quadrupole_coupling_size_MHz": 7.82, "highest_NQR_line_MHz": 2.23}, "O6": {"Vzz_1e21_V_per_m2": -14.9, "asymmetry": 0.02, "Vzz_axis": "along a", "isotope": "17O", "quadrupole_coupling_size_MHz": 9.22, "highest_NQR_line_MHz": 2.76}, "O7": {"Vzz_1e21_V_per_m2": 12.2, "asymmetry": 0.08, "Vzz_axis": "at 45° to the line to its nearest atom, an H", "isotope": "17O", "quadrupole_coupling_size_MHz": 7.54, "highest_NQR_line_MHz": 2.26}}}, "structure": {"cell": {"a": 5.711, "b": 16.817, "c": 7.912, "beta": 127.99}, "sites": [["Sr", "4e", 0.1476, 0.0818, 0.3795], ["H", "4e", 0.1712, 0.6037, 0.8697], ["H", "4e", 0.2438, 0.5695, 0.7167], ["H", "4e", 0.3508, 0.7463, 0.3559], ["C", "4e", 0.0599, 0.2381, 0.633], ["C", "4e", 0.3192, 0.2212, 0.1531], ["C", "4e", 0.4905, 0.518, 0.5859], ["O", "4e", 0.01, 0.1671, 0.5785], ["O", "4e", 0.0754, 0.7182, 0.3232], ["O", "4e", 0.2565, 0.5554, 0.5166], ["O", "4e", 0.2846, 0.5635, 0.8575], ["O", "4e", 0.2925, 0.0073, 0.7209], ["O", "4e", 0.3733, 0.1508, 0.1956], ["O", "4e", 0.4661, 0.2291, 0.6219]], "relaxed_in": "r²SCAN+rVV10", "starting_structure": "a measured one, of the deuterated compound, from the Crystallography Open Database"}, "ground_state": {"method": "r²SCAN+rVV10", "program": "dft", "energy_above_hull_meV_per_atom": 53, "magnetic_order": "none"}, "notes_on_the_results": {"notes": ["By Löwdin's projections, O1's p orbital along the axis of Vzz holds 1.81 electrons, and the two across it 1.49 each on average; O5's p orbital along the axis of Vzz holds 1.81 electrons, and the two across it 1.50 each on average; O6's p orbital along the axis of Vzz holds 1.81 electrons, and the two across it 1.46 each on average. These counts move charge from anions to cations, so they compare only between sites with like neighbours, and to about 0.03 electron. In our tests such counts followed large changes of a gradient, but not always those of about 10%.", "Where the asymmetry is near 1, Vzz's sign and axis say little."]}, "run_times": {"this_property": ["r²SCAN+rVV10 single point with electric field gradients (56 atoms, 72 k-points): 25 s on 16 vCPUs (AMD EPYC).", "r²SCAN+rVV10 single point (56 atoms, 72 k-points): 65 s on 16 vCPUs (Intel Xeon).", "Together these used 24 vCPU-minutes."]}}